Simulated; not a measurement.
{"formula": "Fe2(TeO3)3", "space_group": "Pnma", "property": "magnetic ground state among collinear orders", "method": {"name": "r²SCAN+U (U = 2.5 eV on Fe)", "program": "dft", "known_error": "On oxides and halides with a U in our tests, it told rightly whether a magnet has a net moment or is an antiferromagnet in 158 of 184, missed measured ordered moments by 0.3 μB on average, and gave an order to 10 of 11 that really have none. Its competing phases and elements may have used any of our builds. Put on one zero, their energies agreed within 0.13 meV per atom in nine of ten, but about one magnetic run in fifty ended in another state."}, "notes": ["The moments are spins alone, and a site's is that within a sphere whose radius is about 0.4 of its atom's shortest bond.", "A label such as O2 counts that element's sites, in the structure's order.", "The values with spin–orbit coupling rest on a further run, with no atom moved and the spins started along c. All the others leave it out.", "A crystal with this formula and space group has been made, but this one began from another, predicted structure, and needn't have the same arrangement of atoms.", "In our tests on oxides, the gap in r²SCAN with a U missed measured ones by 0.5 eV on average, and was about as often too wide as too narrow."], "caution": "Some of these results are doubtful; see the notes after them.", "values": {"magnetic_order": "antiferromagnetic", "kind_of_order_is_decided_in_this_method": true, "net_moment_μB_per_formula_unit": 0.0, "site_moments_μB": {"Fe": [3.98, -3.98], "O2": [0.04, -0.04], "O3": [0.09, -0.09], "O5": [0.07, -0.07]}, "with_spin_orbit": {"sizes_of_spin_moments_μB": {"Fe": 3.98}}, "without_it_on_the_same_k_points": {"sizes_of_spin_moments_μB": {"Fe": 3.98}}, "list_of_orders": [{"order": "the ground state's order (spins opposed in all of the Fe–Fe pairs at 3.61 Å, all at 3.99 Å and all at 6.60 Å)", "energy_meV_per_magnetic_atom": -72}, {"order": "spins opposed in all of the Fe–Fe pairs at 3.61 Å, all at 3.99 Å and none at 6.60 Å", "energy_meV_per_magnetic_atom": -69}, {"order": "spins opposed in half of the Fe–Fe pairs at 3.61 Å, all at 3.99 Å and all at 6.60 Å", "energy_meV_per_magnetic_atom": -55}, {"order": "spins opposed in 3/4 of the Fe–Fe pairs at 3.61 Å, 3/4 at 3.99 Å and 3/4 at 6.60 Å", "energy_meV_per_magnetic_atom": -54}, {"order": "parallel spins", "energy_meV_per_magnetic_atom": 0}]}, "structure": {"cell": {"a": 7.875, "b": 17.815, "c": 5.299}, "sites": [["Fe", "8d", 0.2016, 0.0646, 0.2057], ["Te", "4c", 0.1612, 0.25, 0.2772], ["Te", "8d", 0.1173, 0.6259, 0.1855], ["O", "4c", 0.3715, 0.25, 0.4579], ["O", "8d", 0.045, 0.5708, 0.8868], ["O", "8d", 0.1662, 0.1226, 0.5233], ["O", "8d", 0.1846, 0.5356, 0.3758], ["O", "8d", 0.2224, 0.1709, 0.0487]], "relaxed_in": "r²SCAN+U (U = 2.5 eV on Fe)", "starting_structure": "a calculated one from the Materials Project"}, "ground_state": {"method": "r²SCAN+U", "program": "dft", "energy_above_hull_meV_per_atom": 1}, "notes_on_the_results": {"notes": ["By their coarse meshes of k-points, the list's energies can be several meV off.", "Spins are opposed in all of the Fe–Fe pairs at 3.59 Å and in all at 3.97 Å.", "This is the lowest state found from 32 collinear starts. The list's distances and energies, per Fe, are from rougher runs with fewer k-points, on the structure relaxed from parallel spins. With the two compared states relaxed and with the full k-points, this state lies 75 meV per Fe below parallel spins. The list leaves out further states, from −54 up."]}}